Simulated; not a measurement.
{"formula": "Pd4Pt5Al4", "space_group": "I4/m", "property": "electric field gradients and quadrupole couplings", "method": {"name": "r²SCAN", "program": "our DFT code", "known_error": "These runs use's own PAW data, which differ from the ground state's."}, "notes": ["The gradients are for atoms at rest. Vzz is the tensor's principal value of largest size. A coupling is the size of eQVzz/h, for the isotope's tabulated quadrupole moment Q (Stone, IAEA, INDC(NDS)-0833, 2021). A site's number counts its element's sites in the structure's order.", "Spin–orbit coupling is left out, which can move the gradients at and beside Pt. In our tests it moved some heavy elements' by next to nothing, and Bi's in Bi₂Se₃ by over half."], "caution": "Some of these results are doubtful; see the notes after them.", "values": {"sites": {"Pd": {"Vzz_1e21_V_per_m2": 2.86, "asymmetry": 0.51, "isotope": "105Pd", "quadrupole_coupling_size_MHz": 45.7, "highest_NQR_line_MHz": 13.1}, "Pt1": {"Vzz_1e21_V_per_m2": -7.71, "asymmetry": 0.0, "Vzz_axis": "along c"}, "Pt2": {"Vzz_1e21_V_per_m2": -8.55, "asymmetry": 0.17, "Vzz_axis": "at right angles to c"}, "Al": {"Vzz_1e21_V_per_m2": 1.35, "asymmetry": 0.4, "isotope": "27Al", "quadrupole_coupling_size_MHz": 4.8, "highest_NQR_line_MHz": 1.4}}}, "structure": {"cell": {"a": 9.672, "c": 4.057}, "sites": [["Pd", "8h", 0.1016, 0.387, 0], ["Pt", "2a", 0, 0, 0], ["Pt", "8h", 0.3162, 0.5904, 0], ["Al", "8h", 0.1194, 0.7616, 0]], "relaxed_in": "r²SCAN", "starting_structure": "a calculated one from the Alexandria database"}, "ground_state": {"method": "r²SCAN", "program": "our DFT code", "energy_above_hull_meV_per_atom": 32, "magnetic_order": "none"}, "notes_on_the_results": {"notes": ["By Löwdin's projections in our DFT code, Pt1's d orbitals hold 9.06 electrons, and dxy + dx²−y² − (dxz + dyz)/2 − dz² is −0.01, with z along the axis of Vzz; Pt2's d orbitals hold 9.09 electrons, and dxy + dx²−y² − (dxz + dyz)/2 − dz² is −0.02, with z along the axis of Vzz. These counts move charge from anions to cations, so they compare only between sites with like neighbours, and to about 0.03 electron. A positive imbalance makes Vzz more positive, but uneven p orbitals, which aren't counted, often outweigh it.", "The gradient at Pd, Pt1 and Pt2 is what is left of large parts that cancel. In our repeats of gradients over 0.3 × 10²¹ V/m² that passed our other checks, our DFT code's and VASP's sizes differed by over a quarter at 3 of 36 sites of Pd.", "At Pd and Al, a coarser mesh of k-points may change the gradient by up to a quarter, or by 0.04 × 10²¹ V/m² where it is small.", "We haven't compared a gradient at Pt1 and Pt2 with measurement, so the known error doesn't cover it."]}, "run_times": {"this_property": ["Our DFT code, r²SCAN single point with electric field gradients (13 atoms, 1,029 k-points): 79 s on 4 vCPUs (Intel Xeon).", "Our DFT code, r²SCAN single point with electric field gradients on a coarser k-mesh as a check (13 atoms, 648 k-points): 39 s on 4 vCPUs (Intel Xeon).", "Our DFT code, r²SCAN single point (13 atoms, 648 k-points): 15 s on 16 vCPUs (AMD EPYC).", "Together these used 12 vCPU-minutes."]}}